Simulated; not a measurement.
{"film": "amorphous In–Ga–Zn oxide (In:Ga:Zn = 1:1:2)", "defect": "a proton", "series": "Protons in whole cells of amorphous In–Ga–Zn oxides, from film to film", "method": "Plane-wave PAW DFT in our DFT code, at the one k-point (¼, ¼, ¼) and at the film's own fixed lattice. r²SCAN found the structures, with the middle of a smooth cutoff at 330 eV in the searches and then at 540 eV. HSE06, DD-PBE0 and HISS are single points at those structures, at 510 eV. DD-PBE0 has 1/ε∞ = 0.28 of exact exchange, by the film's calculated ε∞, and HISS is a double range-separated hybrid. An even number of electrons was relaxed without spin, and then tested for a lower magnetic state in r²SCAN, but not in the hybrids. \"HSE06, relaxed\" has each structure converged again in HSE06. The search alone was at the k-point (½, ½, ½). A site is named by the metals about its O in the perfect film. The proton was relaxed from three starts on every O, and from more on the lower ones, with no anneal of the film. The hydride was relaxed in holes throughout the cell, and again about the lowest. A minimum or a hop wasn't kept if its atoms that move over 0.5 Å are 20 or more, and form a chain across the cell, and so join their own images. A glass can relax for good when it's disturbed. So at low or limiting minima the defect was undone and the film relaxed, and any gain of over 0.05 eV was added back there, and at each minimum that is nearer to that film than to the first. That test can miss a gain, so a low site may still owe some of its depth to one. It can also find a gain that a form hadn't taken, which puts that form too high. H⁻ was also searched at a few single sites of the same cell, at (¼, ¼, ¼) and with its hops. The lowest of those forms count too where, after tests for a chain and for a gain, they lie clearly under the others in r²SCAN or in a hybrid's single point. At −1, H was also searched throughout the cell as a hydroxyl beside two electrons that metals trap, mostly by drawing two metals together as the O between them made way. That search was at (¼, ¼, ¼), and passed over any form whose undoing left the glass itself lower. Each such form has its own correction for images. It had no hops, so how fast it arises is unknown. The table's energies are r²SCAN single points at 540 eV on the search's structures. An O's lowest minimum may also be one that the search for hops came upon, and the low sites were searched hardest. The cell's lowest were relaxed again at 540 eV. A linear fit of ours, of the hybrids' energies to interatomic distances, then picked any further minima of charge +1 that a hybrid might put under the lowest, and up to three of those were converged too. One was passed over if it lay in another relaxed film, or if its own or a neighbour's undoing showed a gain in r²SCAN, or by that fit one of over half its depth in a hybrid. No value is the fit's. A formation energy has the Fermi level at the same method's conduction edge, with the atoms at rest, counts O from ½O₂ and H from ½H₂, and has Kumagai and Oba's correction for a charge's images, as the mean over the cell's converged structures at that charge. The level is the Fermi level at which the lowest forms that were found at the two charges tie, wherever they lie in the cell. It's counted from that edge, so one in the gap is negative. Lengths, charges and harmonic wavenumbers are r²SCAN's. In, Ga and Zn count as bonded to O within 2.65, 2.35 and 2.5 Å, and to H within 2.45, 2.2 and 2.25. A bond to O is broken or made if it passes that by 0.15 Å on both sides.", "film's_making": "The film is modelled by 8 cubic, periodic and stoichiometric cells of 162 atoms, with no surface and no hydrogen of their own. A learned potential cooled each from a melt, at 30 K/ps from 1,900 to 700 K, at no pressure. Most compositions were cooled more slowly, but those like this one then tend to crystallise. r²SCAN relaxed the cells to zero pressure, though a cube keeps a shear stress of about 1 GPa, and aged them: it put a vacancy (neutral, and +2) or a proton at each O, or a hydride beside each metal atom, relaxed, undid that and relaxed again, and kept any form that was over 0.04 eV lower with no O–O or metal–metal bond. A wider search can still find lower ones. A sputtered or ALD film isn't made so, and its structure may differ.", "known_errors": "In six cells of different compositions, r²SCAN's search for the proton went on with more starts at every O and about 70% more hops, which lowered the lowest site in one, by 0.06 eV. An anneal by a learned potential, of 32 ps at up to 900 K, then led to a deeper site in two, by 0.12 and 0.18 eV (9 and 15% of the long-range barrier), or in all six, by up to 0.5, if changes that span the cell count. None of those cells was of lowered density. Some of a site's depth in a hybrid may be a gain of the film's that r²SCAN lacks. The remaining tests were of defects at single sites in such films. Forms in five compositions were relaxed again in cells eight times as large, in r²SCAN at the lower cutoff and with no new search. Some bare vacancies then gave their electrons to the band, and fell by 0.4 to 1.5 eV (30% of r²SCAN's gap or more), so the small cell can hold forms that a film wouldn't. They were all three neutral ones whose filled level lay within 0.3 eV of the conduction edge, three of 13 from there to 0.7, and seven of nine at +1 within 0.6, but none of 13 deeper forms. With electrons kept at the defect, 39 levels moved by 0.05 eV (root mean square; 4% of that gap), and 81 formation energies by 0.06, but 20 others, in which more than five atoms move over 0.5 Å, by 0.18 (15%). At the same structures, 16 r²SCAN levels differed in VASP by 0.04 eV, and 40 formation energies by 0.07 (root mean squares; 3 and 5% of the gap). From each method's conduction edge, 29 levels lay on average 0.57 eV higher in r²SCAN than in the RPA with G₀W₀'s edge, and 0.40 higher in HSE06 (19 and 14% of G₀W₀'s gap). DD-PBE0's and HISS's differed from the RPA's by 2 and 5% of it (root mean squares), though their gaps are 17% wider. Those tests were made before the hydroxyl was searched at −1. With about twice the starts its energy stayed within 0.05 eV at 17 of 24 sites, fell at six, by up to 0.3 eV (about 25% of r²SCAN's gap), and rose at one, by 0.4. A site then also starts from the whole cell's other minima, which lowered about one in eight, by a median of 0.3 eV and up to 1.2. Others may be missed by as much. In cells eight times as large, 20 forms with two electrons trapped beside one H were relaxed again too. Five of the nine whose filled level lay over r²SCAN's conduction edge or within 0.3 eV of it gave them to the band, but none of 11 deeper ones. With their electrons kept, their levels moved by 0.05 eV (root mean square; 3% of r²SCAN's gap). With the hydroxyl, 13 r²SCAN levels differed in VASP by 0.02 eV (2% of the gap), and 11 lay on average 0.57 eV over the RPA's, HSE06's 0.36 over, DD-PBE0's 0.04 under and HISS's 0.06 over (19, 12, 1 and 2% of G₀W₀'s gap). The correction for images puts its whole charge at the H, which by a model of two point charges lowers its level by about 0.02 eV.", "lab_check": "We found no measured thermodynamic level or formation energy of this defect in an amorphous film, so those and their trends with composition are unchecked. r²SCAN and HSE06 make H a shallow donor in crystalline ZnO, In₂O₃ and β-Ga₂O₃, as H or muonium is observed to be, while DD-PBE0 and HISS put its (+1/−1) level 0.3 eV under β-Ga₂O₃'s conduction edge. In dense amorphous InGaZnO₄ each method makes the lowest H⁺ stabler than the lowest H⁻ up to the conduction edge, in all eight cells, and in HSE06 no neutral atom was stable at any of 58 sites, as measured carriers and muons imply. A hydroxyl beside two trapped electrons, which was searched after that check, is stabler than the cell's lowest H⁺ at the edge in one of them in DD-PBE0 and HISS, and in none in r²SCAN or HSE06. With no bar set, H⁻'s filled level there (at the 50 or so sites where it stood out from the valence band) was on average 27% shallower in HSE06 than a measured state that grows with H but may be OH's, and 3 to 6% deeper in HISS and DD-PBE0. Five of hydrogen's harmonic wavenumbers in crystalline ZnO and In₂O₃ were 5.3% from measured ones in r²SCAN (root mean square, with the stretches' anharmonicity taken out), which just misses our bar of 5%. HSE06's gap of amorphous InGaZnO₄ is 21% under measured ones, and DD-PBE0's and HISS's are 8 to 9% over.", "cell": {"name": "cell 1", "atoms": "In18 Ga18 Zn36 O90", "side_Å": 12.81, "film's_density_g/cm³": 5.67, "defects_per_cm³": "5e+20"}, "table_in_r²SCAN": {"columns": "the O and its metals; and at its lowest minimum, H's distances to that O and to the next in Å, the furthest move of an atom of the film in Å, and the energy. Energies are in eV, over the table's lowest.", "rows": ["72 Ga2Zn 0.999 1.85 0.7 1.24", "73 In2Zn2 0.978 2.21 0.8 1.15", "74 InZn3 1.024 1.51 2.1 0.25", "75 Zn4 0.981 1.94 0.8 0.87", "76 InGaZn 1.000 1.83 0.4 0.99", "77 InZn3 0.984 1.78 1.2 0.00", "78 InZn3 0.987 2.02 2.1 0.72", "79 In2GaZn 0.985 2.10 1.0 1.65", "80 InGa2 1.039 1.52 0.8 1.26", "81 Ga2Zn2 1.038 1.45 0.7 0.78", "82 InZn3 0.993 1.74 0.8 0.80", "83 GaZn2 0.971 2.51 0.2 0.97", "84 InGaZn 1.024 1.61 0.7 0.89", "85 In2Zn2 0.997 1.73 1.8 0.74", "86 InGaZn2 0.973 2.30 0.8 1.45", "87 InGaZn2 0.971 2.14 0.9 0.76", "88 In2GaZn 0.980 2.08 1.4 0.64", "89 InGaZn2 0.975 2.36 1.0 1.48", "90 In3 1.004 1.65 0.4 0.60", "91 InGaZn 1.005 1.76 0.8 0.55", "92 In2Zn2 1.010 1.62 1.3 1.21", "93 InGa2 1.019 1.62 0.8 0.62", "94 In2Zn2 0.993 1.69 1.4 0.56", "95 In2Zn2 0.973 2.21 0.6 0.86", "96 In2Ga 0.976 1.99 0.7 1.25", "97 InZn3 0.982 2.13 1.1 1.22", "98 InGaZn2 0.982 1.98 0.4 1.38", "99 InGaZn 0.994 1.89 0.3 0.57", "100 InZn2 0.977 2.06 0.5 0.76", "101 InGaZn 0.994 1.67 1.0 1.04", "102 InGaZn2 1.022 1.53 1.0 1.25", "103 In2GaZn 1.011 1.63 0.7 1.32", "104 In2GaZn 1.002 1.66 0.6 1.19", "105 InGaZn 0.974 2.20 0.7 1.16", "106 InGa2Zn 1.004 1.65 0.7 1.63", "107 InZn3 0.974 2.27 0.6 1.23", "108 GaZn2 1.012 1.54 0.5 0.82", "109 InGaZn2 0.985 2.04 0.8 1.81", "110 InZn3 0.973 2.45 2.2 0.89", "111 In2Ga2 0.974 2.21 0.5 1.51", "112 In2Ga 0.971 2.40 0.7 0.34", "113 InGaZn 0.973 2.07 0.7 0.85", "114 GaZn3 0.992 1.93 0.7 1.19", "115 InGaZn2 0.999 1.81 0.8 1.24", "116 In2GaZn 0.989 1.73 0.4 1.63", "117 GaZn2 1.067 1.39 0.7 0.85", "118 In3Zn 0.970 2.44 0.4 0.43", "119 In2GaZn 0.982 1.80 0.9 0.86", "120 In2Zn 0.976 1.83 0.5 0.26", "121 InGaZn 1.002 1.74 0.9 0.81", "122 InGaZn 1.028 1.54 0.9 0.61", "123 InGaZn 0.974 2.27 0.6 0.87", "124 InGaZn2 0.981 2.06 1.0 0.60", "125 GaZn2 0.971 2.35 1.2 0.63", "126 InGaZn 0.991 1.76 1.0 1.15", "127 Ga2Zn 0.972 1.99 0.9 0.56", "128 InGa2 0.975 2.62 0.4 1.19", "129 InGaZn 0.999 1.65 0.9 0.87", "130 InZn3 0.970 2.40 2.0 0.62", "131 In3Zn 1.040 1.55 0.9 1.19", "132 Ga2Zn 0.976 2.15 0.5 1.49", "133 InGaZn 0.972 2.08 0.6 0.99", "134 InZn3 0.969 2.37 0.9 1.08", "135 In2Ga 0.996 1.78 0.7 0.64", "136 Ga2Zn 0.989 1.88 0.8 1.27", "137 InGa2Zn 0.975 2.25 0.9 0.69", "138 InGaZn 0.992 1.83 0.4 1.19", "139 InZn3 0.976 2.22 1.1 0.69", "140 Zn4 0.990 1.95 0.5 0.83", "141 InGa2Zn 0.975 2.13 0.8 1.30", "142 InGaZn2 0.985 1.92 1.5 1.04", "143 InZn3 0.978 2.21 0.8 1.30", "144 Ga2Zn 1.003 1.66 0.7 1.12", "145 GaZn3 0.975 2.45 1.5 1.40", "146 InGaZn2 0.977 2.21 0.9 1.00", "147 In2GaZn 0.977 2.24 1.1 1.01", "148 In2Zn2 0.993 1.66 1.9 0.94", "149 GaZn3 0.991 1.77 0.9 1.63", "150 In3 0.989 1.94 1.1 0.57", "151 GaZn2 1.011 1.73 0.9 0.78", "152 InGa2 1.021 1.51 0.7 1.06", "153 In2Zn 0.974 2.18 0.7 0.83", "154 In2Zn 0.976 2.09 0.9 0.23", "155 Zn3 0.971 2.59 0.6 0.51", "156 InGa2Zn 0.988 1.88 0.7 0.93", "157 In2Zn2 1.004 1.67 1.0 1.30", "158 Zn4 0.976 1.94 1.3 0.93", "159 GaZn3 0.969 2.05 0.9 1.02", "160 InZn2 0.986 1.75 2.0 0.17", "161 Ga2Zn 0.974 2.29 0.7 1.31"], "mean_eV": 0.96, "standard_deviation_eV": 0.37, "mean_by_metals_eV": {"In2Zn": "0.44 at 3 sites", "In2Ga": "0.74 at 3 sites", "InZn3": "0.80 at 11 sites", "GaZn2": "0.81 at 5 sites", "Zn4": "0.88 at 3 sites", "InGaZn": "0.90 at 14 sites", "In2Zn2": "0.96 at 7 sites", "InGa2": "1.03 at 4 sites", "InGa2Zn": "1.14 at 4 sites", "Ga2Zn": "1.17 at 6 sites", "In2GaZn": "1.19 at 7 sites", "InGaZn2": "1.20 at 10 sites", "GaZn3": "1.31 at 4 sites"}}, "cell's_gap_eV": {"r²SCAN": 1.35, "HSE06": 2.51, "DD-PBE0": 3.5, "HISS": 3.42, "HSE06, relaxed": 2.56}, "lowest_at_charge_+1": [{"site": "O 77 (InZn3)", "its_metals_in_the_perfect_film_(and_how_many_O_each_has)": "Zn at 1.84 Å (3 O), Zn at 1.95 Å (4 O), Zn at 2.16 Å (5 O), In at 2.21 Å (6 O)", "hydrogen_is": "a hydroxyl", "hydrogen": [{"nearest_O_Å": 0.984, "next_O_Å": 1.78, "between_those_O_Å": 2.7, "nearest_O's_metals": "Zn at 1.92 Å (4 O), Zn at 2.01 Å (4 O), In at 2.51 Å (6 O)", "Bader_charge_e": 0.62}], "H's_wavenumbers_cm⁻¹": [3352, 1002, 913], "film's_change": {"furthest_move": "Zn by 1.17 Å", "move_over_0.5_Å": "2 Zn and 7 O", "bonds_broken": "1 In–O and 3 Zn–O", "bonds_made": "2 In–O and 3 Zn–O"}, "atoms_within_3.5_Å_xyz": "H 0.00 0.00 0.00; O -0.49 -0.85 -0.10; O 1.31 1.15 -0.36; Zn 1.08 -2.08 -0.34; Zn -1.89 -1.02 1.21; Ga 0.12 2.04 -1.52; O -1.60 1.57 -1.51; O -0.29 2.04 1.93; In -2.29 -0.41 -1.80; Ga 2.45 0.40 -1.66; O 2.06 -1.40 -1.84; O -3.26 -0.13 0.02; In 1.42 2.91 0.92; O 1.08 1.33 -2.94; O 1.68 -2.63 1.51", "formation_energy_eV": {"r²SCAN": -1.37, "HSE06": -1.22, "DD-PBE0": -0.82, "HISS": -0.89, "HSE06, relaxed": -1.18}, "notes": ["This site came from another search of the cell, after the anneal that the known errors mention, and was added once this one had ended. No hop from it or form at −1 about it was tried here, so the long-range barrier and D hold only once it's in equilibrium with the other sites. The lowest way out of it that a search at a single site found was 1.15 eV high in r²SCAN.", "With this form undone and the film converged, the film gains −0.02 eV in r²SCAN, 0.01 eV in HSE06, 0.02 eV in DD-PBE0 and 0.07 eV in HISS. Only a gain in the search's r²SCAN is added back."]}, {"site": "O 160 (InZn2)", "its_metals_in_the_perfect_film_(and_how_many_O_each_has)": "Zn at 1.94 Å (4 O), Zn at 1.97 Å (4 O), In at 2.17 Å (6 O)", "hydrogen_is": "a hydroxyl", "hydrogen": [{"nearest_O_Å": 0.986, "next_O_Å": 1.75, "between_those_O_Å": 2.72, "nearest_O's_metals": "Zn at 1.97 Å (4 O), In at 2.13 Å (6 O)", "Bader_charge_e": 0.61}], "H's_wavenumbers_cm⁻¹": [3281, 1163, 726], "film's_change": {"furthest_move": "Zn by 2.00 Å", "move_over_0.5_Å": "3 Zn, 8 O and 1 In", "bonds_broken": "5 Zn–O", "bonds_made": "2 In–O, 1 Ga–O and 5 Zn–O"}, "atoms_within_3.5_Å_xyz": "H 0.00 0.00 0.00; O 0.59 -0.78 -0.16; O -1.27 1.19 0.17; Zn -0.12 -2.16 -1.38; In 2.55 -0.31 0.52; In -2.44 0.26 -1.30; Zn -2.18 0.36 1.75; O 1.96 1.25 1.82; Ga -0.61 2.92 0.31; O -0.67 0.11 3.06; O -2.96 -0.90 0.51; Zn 0.28 -1.57 2.77; O -2.10 -1.73 -1.93; O 2.08 -1.76 2.12; Ga 0.64 1.49 3.07", "formation_energy_eV": {"r²SCAN": -1.2, "HSE06": -1.14, "DD-PBE0": -0.76, "HISS": -0.95, "HSE06, relaxed": -1.09}}, {"site": "O 120 (In2Zn)", "its_metals_in_the_perfect_film_(and_how_many_O_each_has)": "Zn at 1.91 Å (4 O), In at 2.05 Å (5 O), In at 2.26 Å (6 O)", "hydrogen_is": "a hydroxyl", "hydrogen": [{"nearest_O_Å": 0.968, "next_O_Å": 2.17, "between_those_O_Å": 2.97, "nearest_O's_metals": "Zn at 1.99 Å (4 O), In at 2.15 Å (5 O)", "Bader_charge_e": 0.56}], "H's_wavenumbers_cm⁻¹": [3677, 916, 566], "film's_change": {"furthest_move": "O by 0.65 Å", "move_over_0.5_Å": "1 O and 1 Zn", "bonds_broken": "1 In–O and 1 Ga–O", "bonds_made": "1 Ga–O and 2 Zn–O"}, "atoms_within_3.5_Å_xyz": "H 0.00 0.00 0.00; O 0.65 0.67 -0.27; O -0.89 -0.79 1.81; Zn 2.20 0.32 0.93; Zn -1.74 0.91 1.54; Ga 0.31 -2.12 1.47; In 0.72 0.78 -2.41; Zn -2.30 -0.13 -1.50; O -2.46 1.36 -0.24; O 0.91 -1.36 -2.31; O 2.13 -1.67 1.14; O -0.59 2.61 1.46; O 0.18 -3.10 -0.08; In -1.02 3.03 -0.53; O -1.21 0.44 -3.02; In 2.04 -2.53 -1.02", "formation_energy_eV": {"r²SCAN": -1.07, "HSE06": -0.87, "DD-PBE0": -0.45, "HISS": -0.45, "HSE06, relaxed": -0.83}}], "lowest_H⁻_at_charge_−1,_from_170_starts": [{"hydrogen_is": "H on metal", "hydrogen": [{"nearest_O_Å": 2.604, "its_metals": "Zn at 1.77 Å (4 O), In at 1.80 Å (4 O)", "Bader_charge_e": -0.42}], "H's_wavenumbers_cm⁻¹": [1671, 740, 610], "film's_change": {"furthest_move": "O by 0.39 Å"}, "atoms_within_3.5_Å_xyz": "H 0.00 0.00 0.00; Zn 0.71 1.03 -1.26; In -1.48 -0.25 0.99; O -0.78 0.40 -2.45; O 2.43 -0.17 -0.94; O 1.01 2.51 0.00; O -1.69 -2.12 0.02; O -1.17 1.64 1.83; Ga 0.64 2.05 1.75; In -1.72 -1.69 -2.03; O 2.18 1.11 2.09; O -1.18 -1.59 2.59; Zn -0.39 -2.96 1.43; O 1.30 -3.04 0.71; Zn 3.26 0.81 0.44", "formation_energy_eV": {"r²SCAN": 0.75, "HSE06": 0.63, "DD-PBE0": 0.2, "HISS": 0.27, "HSE06, relaxed": 0.58}}, {"hydrogen_is": "H on metal", "hydrogen": [{"nearest_O_Å": 2.587, "its_metals": "Zn at 1.78 Å (4 O), In at 1.80 Å (4 O)", "Bader_charge_e": -0.41}], "H's_wavenumbers_cm⁻¹": [1662, 743, 626], "film's_change": {"furthest_move": "Zn by 0.61 Å", "move_over_0.5_Å": "1 Zn", "bonds_made": "1 Zn–O"}, "atoms_within_3.5_Å_xyz": "H 0.00 0.00 0.00; Zn 0.66 1.03 -1.29; In -1.53 -0.25 0.92; O 2.39 -0.15 -0.98; O -0.86 0.42 -2.46; O 0.95 2.52 -0.04; O -1.23 1.64 1.79; Ga 0.59 2.04 1.72; O -1.75 -2.11 -0.06; O 2.15 1.13 2.05; O -1.24 -1.59 2.53; Zn -0.44 -2.95 1.38; In -1.84 -1.77 -2.13; O 1.25 -3.03 0.65; Zn 3.23 0.81 0.40", "formation_energy_eV": {"r²SCAN": 0.77, "HSE06": 0.68, "DD-PBE0": 0.28, "HISS": 0.44, "HSE06, relaxed": 0.58}, "notes": ["Converging it again in HSE06 moved an atom by 0.7 Å, to another structure, whose energy is the one given."]}, {"hydrogen_is": "H on metal", "hydrogen": [{"nearest_O_Å": 2.295, "its_metals": "Ga at 1.56 Å (3 O), Zn at 2.06 Å (4 O)", "Bader_charge_e": -0.42}], "H's_wavenumbers_cm⁻¹": [1982, 712, 600], "film's_change": {"furthest_move": "O by 1.44 Å", "move_over_0.5_Å": "3 O, 6 Zn, 2 Ga and 1 In", "bonds_broken": "2 In–O, 1 Ga–O and 3 Zn–O", "bonds_made": "2 In–O, 1 Ga–O and 6 Zn–O"}, "atoms_within_3.5_Å_xyz": "H 0.00 0.00 0.00; Ga 0.50 0.47 1.40; Zn 0.16 0.13 -2.05; O -0.94 -1.57 -1.38; Ga -2.41 -0.69 -0.65; O 2.02 0.47 -1.69; O -0.33 2.16 1.60; Zn -1.55 2.23 -0.14; O -1.07 1.64 -1.91; O 2.34 0.69 1.27; O -2.62 0.72 0.46; O 0.30 -0.78 2.71; Ga 2.67 1.56 -0.31", "formation_energy_eV": {"r²SCAN": 0.77, "HSE06": 0.59, "DD-PBE0": 0.16, "HISS": 0.2, "HSE06, relaxed": 0.54}, "notes": ["It came from the search at a single site, whose runs are in that one's record."]}], "level_(+1/−1)_with_H⁻_alone_at_−1,_from_the_conduction_edge_eV": {"r²SCAN": 1.06, "HSE06": 0.91, "DD-PBE0": 0.49, "HISS": 0.58, "HSE06, relaxed": 0.86}, "methods_agree_on_its_sign": true, "lowest_hydroxyls_beside_two_trapped_electrons_at_charge_−1,_from_397_starts": [{"hydrogen_is": "a hydroxyl", "hydrogen": [{"nearest_O_Å": 0.986, "next_O_Å": 1.91, "between_those_O_Å": 2.86, "nearest_O's_metals": "Ga at 2.07 Å (5 O), In at 2.21 Å (6 O), In at 2.46 Å (5 O)", "Bader_charge_e": 0.61}], "trapped_electrons": {"of_the_highest_filled_level": "In with 4 O has 19% (and gains 0.72 e), Ga with 3 O has 15% (and gains 0.47 e)", "closest_of_those_metals": "In–Ga at 2.56 Å, against 3.44 in the perfect film"}, "H's_wavenumbers_cm⁻¹": [3347, 1009, 858], "film's_change": {"furthest_move": "O by 2.95 Å", "move_over_0.5_Å": "10 O, 2 In and 3 Zn", "bonds_broken": "6 In–O, 1 Ga–O and 3 Zn–O", "bonds_made": "3 In–O, 3 Ga–O and 5 Zn–O"}, "atoms_within_3.5_Å_xyz": "H 0.00 0.00 0.00; O 0.73 -0.22 0.63; O -1.43 0.92 -0.85; Ga 1.78 1.55 0.86; In -0.12 -0.49 2.65; Ga -1.83 -0.37 -2.11; O 0.49 2.81 0.31; O -0.56 -2.82 0.09; O -1.75 0.93 2.26; In 1.42 -2.57 0.70; O -0.31 -1.21 -2.81; Zn -0.73 2.55 -1.60; Zn -2.83 1.17 0.55; O 3.01 1.00 -0.37; O 1.11 1.47 2.66", "formation_energy_eV": {"r²SCAN": 0.11, "HSE06": -0.09, "DD-PBE0": -0.46, "HISS": -0.12, "HSE06, relaxed": -0.15}, "notes": ["It came from the search at a single site, whose runs are in that one's record.", "The film doesn't go back once this form is undone, but in r²SCAN stays 1.11 eV over where it began, which could hide a gain of its own."]}, {"hydrogen_is": "a hydroxyl", "hydrogen": [{"nearest_O_Å": 0.969, "next_O_Å": 2.16, "between_those_O_Å": 2.72, "nearest_O's_metals": "Zn at 2.18 Å (5 O), In at 2.23 Å (6 O), In at 2.23 Å (7 O)", "Bader_charge_e": 0.58}], "trapped_electrons": {"of_the_highest_filled_level": "In with 4 O has 18% (and gains 0.72 e), Ga with 3 O has 14% (and gains 0.49 e)", "closest_of_those_metals": "In–Ga at 2.58 Å, against 3.44 in the perfect film"}, "H's_wavenumbers_cm⁻¹": [3677, 827, 791], "film's_change": {"furthest_move": "O by 3.82 Å", "move_over_0.5_Å": "4 O, 1 In and 2 Zn", "bonds_broken": "4 In–O, 1 Ga–O and 1 Zn–O", "bonds_made": "3 In–O, 1 Ga–O and 4 Zn–O"}, "atoms_within_3.5_Å_xyz": "H 0.00 0.00 0.00; O -0.53 0.21 0.79; O 1.97 -0.78 0.41; O -1.24 0.85 -1.92; Zn -2.32 0.83 -0.29; In 0.80 -0.86 2.22; O 1.29 2.25 -0.44; In -0.14 2.27 1.53; Ga 2.54 1.02 0.35; Ga -1.08 -0.78 -2.74; O 1.83 1.28 2.09; Zn 0.15 2.19 -2.15; O 0.26 -3.22 -0.32; O -3.15 -0.90 0.56; O -2.02 2.67 0.40", "formation_energy_eV": {"r²SCAN": 0.2, "HSE06": 0.06, "DD-PBE0": -0.31, "HISS": 0.03, "HSE06, relaxed": 0.01}, "notes": ["The film doesn't go back once this form is undone, but in r²SCAN stays 1.09 eV over where it began, which could hide a gain of its own."]}, {"hydrogen_is": "a hydroxyl", "hydrogen": [{"nearest_O_Å": 0.972, "next_O_Å": 2.08, "between_those_O_Å": 2.98, "nearest_O's_metals": "Ga at 2.13 Å (5 O), In at 2.14 Å (4 O), Zn at 2.15 Å (5 O)", "Bader_charge_e": 0.6}], "trapped_electrons": {"of_the_highest_filled_level": "In with 4 O has 18% (and gains 0.62 e), In with 4 O has 17% (and gains 0.45 e)", "closest_of_those_metals": "In–In at 2.80 Å, against 3.47 in the perfect film"}, "H's_wavenumbers_cm⁻¹": [3599, 797, 754], "film's_change": {"furthest_move": "O by 2.82 Å", "move_over_0.5_Å": "5 O and 2 Zn", "bonds_broken": "1 In–O and 3 Zn–O", "bonds_made": "2 Ga–O and 5 Zn–O"}, "atoms_within_3.5_Å_xyz": "H 0.00 0.00 0.00; O -0.55 0.80 -0.04; O 0.24 -2.05 0.23; O 1.61 0.78 -1.62; Zn -0.24 1.96 -1.82; In -2.65 0.49 0.19; Ga -0.40 2.61 1.08; Zn -1.27 -2.23 1.27; O 1.37 2.15 1.48; Zn 2.37 1.75 -0.18; Zn 1.96 -2.04 1.14; Zn 2.14 -1.04 -1.98; O -2.41 -0.83 1.87; O -0.01 3.42 -0.58; O -2.29 2.35 1.15", "formation_energy_eV": {"r²SCAN": 0.22, "HSE06": 0.04, "DD-PBE0": -0.32, "HISS": 0.06, "HSE06, relaxed": 0.01}, "notes": ["The film doesn't go back once this form is undone, but in r²SCAN stays 0.60 eV over where it began, which could hide a gain of its own."]}, {"hydrogen_is": "a hydroxyl", "hydrogen": [{"nearest_O_Å": 0.966, "next_O_Å": 2.65, "between_those_O_Å": 3.57, "nearest_O's_metals": "Zn at 1.92 Å (4 O), Zn at 1.99 Å (4 O)", "Bader_charge_e": 0.55}], "trapped_electrons": {"of_the_highest_filled_level": "In with 3 O has 34% (and gains 0.93 e)"}, "H's_wavenumbers_cm⁻¹": [3685, 887, 523], "film's_change": {"furthest_move": "O by 1.03 Å", "move_over_0.5_Å": "2 O and 1 In", "bonds_broken": "2 In–O and 1 Zn–O", "bonds_made": "1 In–O and 1 Zn–O"}, "atoms_within_3.5_Å_xyz": "H 0.00 0.00 0.00; O 0.08 -0.46 0.85; Zn -1.29 0.15 2.05; Zn 0.63 -2.32 0.42; In -2.34 0.27 -1.12; O 0.27 0.41 -2.61; O 1.51 2.18 -1.14; O 2.43 -1.70 0.58; O 0.06 -2.80 -1.39; Zn 2.02 2.30 0.72; Zn -0.39 2.45 -1.95; In -0.43 -1.45 -2.89; Ga 2.03 0.90 -2.45; O 2.12 1.16 2.26; O -1.95 1.97 1.86; Ga 2.85 -0.48 1.92", "formation_energy_eV": {"r²SCAN": 0.54, "HSE06": 0.3, "DD-PBE0": -0.1, "HISS": 0.09, "HSE06, relaxed": 0.26}, "notes": ["Here, in r²SCAN, the highest filled level lies over the conduction edge or within 0.3 eV of it, so in a larger cell the band may take its electrons."]}], "that_level_with_the_lower_of_H⁻_and_a_hydroxyl_beside_two_trapped_electrons_eV": {"r²SCAN": 0.74, "HSE06": 0.57, "DD-PBE0": 0.18, "HISS": 0.42, "HSE06, relaxed": 0.51}, "methods_agree_on_that_one's_sign": true, "notes": ["The defect was undone at 93 minima of charge +1, and gains of up to 0.27 eV were added back at 1 of all 449."], "run_times": ["rough r²SCAN relaxations of a search, in our DFT code, 75 runs (162 to 163 atoms): 8 to 63 s each on one H200.", "r²SCAN single points at the search's sites, with the search for lower states, in our DFT code, 4 runs (163 atoms): 68 to 100 s each on one H200.", "r²SCAN single points at the search's sites, with the search for lower states, in our DFT code, 2 runs (163 atoms): 10 to 11 s each on one H100.", "rough r²SCAN relaxations of a search, in our DFT code (163 atoms): 22 s on one H100.", "r²SCAN relaxation and single point, in our DFT code, 10 runs (162 to 163 atoms): 12 to 22 s each on one H200.", "single points in HSE06, DD-PBE0, HISS, with the search for lower states, in our DFT code, 21 runs (162 to 163 atoms): 36 to 62 s each on one H200.", "HSE06 relaxation and single point, in our DFT code, 10 runs (162 to 163 atoms): 20 to 27 s each on one H200.", "single points in r²SCAN, HSE06, DD-PBE0, HISS, with the search for lower states, in our DFT code (162 atoms): 114 s on one H200.", "single points in HSE06, with the search for lower states, in our DFT code (162 atoms): 39 s on one H200.", "the whole cell's rough r²SCAN force constants, by finite differences, in our DFT code, 18 runs (163 atoms): 116 to 226 s each on one H200.", "r²SCAN saddle search and single point, in our DFT code, 11 runs (163 atoms): 13 to 18 s each on one H200.", "HSE06 saddle search and single point, in our DFT code, 11 runs (163 atoms): 26 to 37 s each on one H200.", "the molecule H₂ in each method, in our DFT code (2 atoms): 43 s on one H200.", "r²SCAN relaxation and single point, in our DFT code, 6 runs (162 to 163 atoms): 158 to 364 s each on 8 vCPUs (AMD EPYC, Intel Xeon).", "single points in HSE06, DD-PBE0, HISS, with the search for lower states, in our DFT code, 12 runs (162 to 163 atoms): 38 to 74 s each on one H100.", "HSE06 relaxation and single point, in our DFT code, 5 runs (163 atoms): 23 to 37 s each on one H100.", "the whole cell's rough r²SCAN force constants, by finite differences, in our DFT code, 7 runs (163 atoms): 130 to 158 s each on one H100.", "r²SCAN saddle search and single point, in our DFT code, 5 runs (163 atoms): 176 to 399 s each on 8 vCPUs (AMD EPYC, Intel Xeon).", "HSE06 saddle search and single point, in our DFT code, 5 runs (163 atoms): 30 to 36 s each on one H100.", "r²SCAN relaxation and single point, in our DFT code, 3 runs (162 to 163 atoms): 13 to 21 s each on one H100.", "r²SCAN force constants by finite differences, in our DFT code, 9 runs (163 atoms): 10 to 16 s each on one H200.", "r²SCAN force constants by finite differences, in our DFT code, 4 runs (163 atoms): 301 to 702 s each on 8 vCPUs (AMD EPYC, Intel Xeon).", "r²SCAN force constants by finite differences, in our DFT code (163 atoms): 16 s on one H100.", "rough r²SCAN relaxations of a search, in our DFT code, 105 runs (162 to 163 atoms): 124 to 3,062 s each on 4 vCPUs (AMD EPYC, Intel Xeon)."]}